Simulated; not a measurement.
{"fragment": "Co", "formula": "Co", "covered_by": "I*, 2 in the cell, or 2.2 a nm²", "face": "CoAl(110)", "about": "Part of a network of reactions for the thermal atomic layer deposition of CoAl on itself. The slab was cut from the crystal at rev-vdW-DF2's lattice (a = 2.839 Å), and is 6.2 Å thick, with its lowest 50% of atoms held and Al and Co outermost. It's the face that NiAl and RhAl have lowest in rev-vdW-DF2, and its surface energy is 5% above that of CoAl's own lowest, (210), at the middle of the film's range of chemical potentials. In rev-vdW-DF2's tests of this slab with Cl, CO and an adatom, a finer k-mesh than the energies' moved an energy of adsorption by up to 0.02 eV (0.8%), a wider cell (where the site was the same) by 0.006 eV (0.3%), and more held layers by 0.04 eV (1.9%), where the percentages are of those energies' mean size. The clean slab has no moment in rev-vdW-DF2, but r²SCAN+rVV10 has a magnetic state that is 41 meV an atom lower, which isn't used.", "method": "Plane-wave PAW DFT in our DFT code. rev-vdW-DF2 made the structures and vibrations, from starts that learned potentials proposed, and r²SCAN+rVV10, optB88-vdW and RPBE are single points on those structures. optB88-vdW is close kin to rev-vdW-DF2, so their agreement shows little. RPBE has no dispersion, so it binds large fragments too weakly, to the slab and to each other. A star marks what is adsorbed. Energies are electronic, with no zero-point energy unless they say so. PET-MAD ran with D3 dispersion. The slab is Al32Co32, with its lowest 32 atoms held, in a cell of 0.91 nm² by 22.5 Å, with a dipole correction. Its k-mesh is 2×2 shifted for structures and 3×3 shifted for energies, which are extrapolated from a Gaussian smearing of 0.2 eV. Each energy had a search for lower electronic states. rev-vdW-DF2's also tested for a magnet, and the other methods have spin only where it found one. In a bond or a structure the slab's atoms are marked (s) and the layer's (l), and z is from the slab's highest atom under the layer alone. Atoms count as bonded within 1.22 times the sum of their covalent radii plus 0.1 Å, and hollows of different stacking aren't told apart. Wavenumbers are with the slab held still, so by the reduced mass the stretch of a bond to one of its atoms is too low, by up to about half where that atom is much the lighter. The layer is held still too, so the stretch of a heavy atom's bond to one of its light atoms can be several times too low. The layer's copies are spectators, and whatever the equation names is added to them. Every structure has that same count, which stay whole on the slab but are arranged anew, and its energy is taken against the layer alone, as its own search arranged it, which needn't be the lowest way. What is added can squeeze the spectators into the rest of a small cell, which can cost more than on a wide face at this coverage. Only a metal atom that is added, bare or in a complex, may bond to spectators, and not if one of its ligands is their like. Any other bond to one counts as another species, and so as another step. Whether such a layer would form, or last at a process's temperature, isn't tested here.", "the_layer_alone_in_rev-vdW-DF2": {"copies_by_their_bonds": {"I to 2 Al and 2 Co": 2}}, "known_errors": ["Against 9 binding energies of H, O and small molecules on Ru, Rh and Ir, derived from measurements, the mean absolute error was 0.33 eV (29% of the mean size) in rev-vdW-DF2, 0.49 (43%) in r²SCAN+rVV10, 0.33 (29%) in optB88-vdW and 0.29 (25%) in RPBE. In rev-vdW-DF2, all of them were too strong. RPBE's error is mostly that of NH₃ and two alkanes, which it binds too weakly or not at all. In rev-vdW-DF2, 7 differences between them of over 0.2 eV (0.61 on average) were 25% off, and 100% had the right sign. So rev-vdW-DF2 missed our pass mark (0.2 eV and 25%, with differences under 50% off and 85% right in sign). Trends between faces are barely tested. No measured case had a halogen, a precursor or a large ligand, or was on Mo or a compound.", "That check is of clean faces. Among spectators only two values were checked, water's binding among O on Ru and CO's barrier to burning among O on Rh (with 0.44 of a layer, against the measured 0.5), and the mean absolute error was 0.18 eV (20% of the mean size) in rev-vdW-DF2, 0.33 (37%) in r²SCAN+rVV10, 0.18 (21%) in optB88-vdW and 0.27 (30%) in RPBE. These are too few for a pass.", "A lower arrangement may exist. A fragment that is no step's reactant has seldom had such a start.", "Of 161 random states and tops on covered faces, a search twice as long from another seed found one lower by over 0.1 eV for 29 (18%), by 1.12 eV at most, and only a higher one for 25. It found one for 1 of the 2 that had none.", "In 14 random cases with no spin in the narrower cells, VASP's r²SCAN+rVV10 gave the saddles' heights over their two ends within 0.008 eV of this program's on average (1.0% of their mean size), and 0.04 eV at worst."], "search": "The learned potential PET-MAD relaxed 72 starts, and then 32 changes to the lowest. Another learned potential relaxed the lowest again. DFT relaxed 5 of the proposed structures.", "reaction": "Co(solid) → Co*", "its_energy_eV": {"covered": {"rev-vdW-DF2": 1.02, "optB88-vdW": 0.97, "RPBE": 0.79, "range": "0.23 eV, 25% of their mean size (0.05 eV without RPBE)", "signs": "agree"}, "clean": {"rev-vdW-DF2": 0.96, "optB88-vdW": 0.91, "RPBE": 0.7}}, "rise_from_the_clean_face_eV": {"rev-vdW-DF2": 0.06, "r²SCAN+rVV10": 0.04, "optB88-vdW": 0.05, "RPBE": 0.09, "range": "0.05 eV, of values near zero (0.02 eV without RPBE)", "signs": "agree"}, "in_rev-vdW-DF2": {"bonded": "Co to 2 Al and 2 Co", "bonded_on_the_clean_face": "Co to 2 Al and 2 Co", "bonds_to_the_slab_Å": {"Co1–Co(s)": [2.22, 2.22], "Co1–Al(s)": [2.6, 2.6]}, "bader_charge_e": -0.31, "work_function_eV": {"the_layer_alone": 4.75, "with_it": 4.39}, "moment_of_the_cell_μB": 3.6, "wavenumbers_cm-1": "83 147 229", "to_the_nearest_spectators_Å": ["Co1–I(l) 4.94", "Co1–I(l) 5.70"], "structure_Å": "Co1 0.00 0.00 1.57; Al(s) 1.71 -1.19 0.02; Al(s) -1.71 1.19 0.02; Co(s) -0.81 -1.13 -0.15; Co(s) 0.80 1.13 -0.15; I(l) 1.64 -4.63 2.11; I(l) -3.28 -4.63 2.11"}, "notes": ["The solid metal has r²SCAN+rVV10's own change with spin, which is larger than rev-vdW-DF2's. So no energy against it is given in that method where the surface takes rev-vdW-DF2's."], "doubts": ["Some of these results are doubtful; see the notes after them."], "notes_on_the_results": {"doubts": ["Co* has a moment, but r²SCAN+rVV10 would make the whole slab a magnet. So that method ran without spin, and its energy includes rev-vdW-DF2's change with spin, of -0.73 eV.", "Co* on the clean face has a moment, but r²SCAN+rVV10 would make the whole slab a magnet. So that method ran without spin, and its energy includes rev-vdW-DF2's change with spin, of -0.68 eV.", "Co* on the clean face has a moment in RPBE that differs from rev-vdW-DF2's by over 2 μB, so that energy may include the slab's own magnetism.", "Co* on the clean face had the program's warning on its electronic state: unconfirmed state."]}, "run_times": ["a search for a fragment's layers with the learned potential PET-MAD (74 atoms): 1,195 s on 16 vCPUs (AMD EPYC).", "anneals by molecular dynamics, and relaxations with a learned potential, and not DFT (66 atoms): 81 s on one shared H100.", "relaxations with a learned potential, and not DFT, 2 runs (66 to 67 atoms): 1 s each on one shared H100.", "rev-vdW-DF2 relaxation of a slab in our DFT code, 9 runs (66 to 67 atoms): 41 to 240 s each on 16 vCPUs (AMD EPYC, Intel Xeon).", "rev-vdW-DF2 single point on a slab in our DFT code, with a search for lower electronic states, 4 runs (66 to 67 atoms): 14 to 852 s each on 16 vCPUs (AMD EPYC, Intel Xeon).", "a search for a fragment's poses with the learned potential PET-MAD (65 atoms): 69 s on 16 vCPUs (AMD EPYC).", "a search for a fragment's poses among spectators with the learned potential PET-MAD (67 atoms): 110 s on 16 vCPUs (Intel Xeon).", "r²SCAN+rVV10 single point on a slab in our DFT code, with a search for lower electronic states, 2 runs (66 to 67 atoms): 109 to 285 s each on 16 vCPUs (AMD EPYC, Intel Xeon).", "optB88-vdW single point on a slab in our DFT code, with a search for lower electronic states, 2 runs (66 to 67 atoms): 41 to 1,359 s each on 16 vCPUs (AMD EPYC, Intel Xeon).", "RPBE single point on a slab in our DFT code, with a search for lower electronic states, 2 runs (66 to 67 atoms): 28 to 404 s each on 16 vCPUs (AMD EPYC).", "rev-vdW-DF2 force constants of an adsorbate by finite differences in our DFT code (67 atoms): 119 s on 16 vCPUs (AMD EPYC)."]}